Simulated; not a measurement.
{"series": "Core levels after adsorption of MoO2Cl2 on wurtzite ZnO(10-10)", "what_changes": "how the surface is ended", "about": "These values are gathered from the members' own records, and the series may have further members that aren't given here. A pair of members is compared in the methods that have both. The methods disagree on it if two put it in opposite orders, each by more than any stated margin, and it's otherwise too close to tell if one is within that margin. Signs are counted likewise. A percentage is null where the mean size is within the margin. Agreement between methods doesn't show that they're right.", "quantities": [{"quantity": "Mo 3d5/2 binding energy from the clean face's vacuum level, in eV", "methods_and_checks": ["Plane-wave PAW DFT in VASP 6.6.1, as the difference of total energies with and without a core hole, corrected on a surface for the hole's periodic images. Each functional takes the same structure, which r²SCAN+rVV10 in our DFT code relaxed, mostly from a learned potential's proposal. Each element's binding energies are tied to one measured line, so the functionals' agreement on their size shows little, and it's their changes between members that test them. The runs have a frozen core, and on our test molecules r²SCAN's 2p shifts of Al, Si, P and S were on average 6 to 7% larger than all-electron PySCF's, by up to 0.6 eV, and some metals' were off by as large a share or more. A small shift whose initial- and final-state parts nearly cancel can be off by a larger one. A member with unlike atoms of an element gives the sort that its note names. Unless the quantity names an element, that atom can be of another element from one member to the next, as the one that binds comes first. Outside metals each face has its own zero, its vacuum level, so a change of binding energy between faces includes that of their potentials, and spectra wouldn't show it as it stands. Members can differ in their site and coverage, and their own records have the known errors."], "members": [{"member": "bare wurtzite ZnO(10-10)", "note": "3d5/2 of Mo in MoO2Cl2, bonded to 2 O and 2 Cl, and to O of the surface; its own record has a doubt; its sort is unchecked against measurements. Its energy was slow to settle, probably as electrons drifted into a level that the hole pulls down, so every functional's value may include some or all of that transfer. Its values, but for PBEsol's, are from a second start, which stops sooner, with less transfer of electrons, and where a transfer is real the first may be the better.", "HSE06": 238.51, "PBEsol": 237.03}, {"member": "fluorinated wurtzite ZnO(10-10), with 11.9 F per nm²", "note": "3d5/2 of Mo in MoO2Cl2, bonded to 2 O and 2 Cl, and to O and F of the surface; its own record has a doubt; its sort is unchecked against measurements. Its energy was slow to settle, probably as electrons drifted into a level that the hole pulls down, so every functional's value may include some or all of that transfer.", "HSE06": 240.21, "PBEsol": 238.49}]}, {"quantity": "shift from free MoO2Cl2's Mo bonded to 2 O and 2 Cl, in eV", "methods_and_checks": ["Plane-wave PAW DFT in VASP 6.6.1, as the difference of total energies with and without a core hole, corrected on a surface for the hole's periodic images. Each functional takes the same structure, which r²SCAN+rVV10 in our DFT code relaxed, mostly from a learned potential's proposal. Each element's binding energies are tied to one measured line, so the functionals' agreement on their size shows little, and it's their changes between members that test them. The runs have a frozen core, and on our test molecules r²SCAN's 2p shifts of Al, Si, P and S were on average 6 to 7% larger than all-electron PySCF's, by up to 0.6 eV, and some metals' were off by as large a share or more. A small shift whose initial- and final-state parts nearly cancel can be off by a larger one. A member with unlike atoms of an element gives the sort that its note names. Unless the quantity names an element, that atom can be of another element from one member to the next, as the one that binds comes first. Outside metals each face has its own zero, its vacuum level, so a change of binding energy between faces includes that of their potentials, and spectra wouldn't show it as it stands. Members can differ in their site and coverage, and their own records have the known errors."], "members": [{"member": "bare wurtzite ZnO(10-10)", "note": "3d5/2 of Mo in MoO2Cl2, bonded to 2 O and 2 Cl, and to O of the surface; counted from free MoO2Cl2's Mo bonded to 2 O and 2 Cl; its own record has a doubt; its sort is unchecked against measurements. Its energy was slow to settle, probably as electrons drifted into a level that the hole pulls down, so every functional's value may include some or all of that transfer. Its values, but for PBEsol's, are from a second start, which stops sooner, with less transfer of electrons, and where a transfer is real the first may be the better.", "HSE06": -1.76, "PBEsol": -2.11}, {"member": "fluorinated wurtzite ZnO(10-10), with 11.9 F per nm²", "note": "3d5/2 of Mo in MoO2Cl2, bonded to 2 O and 2 Cl, and to O and F of the surface; counted from free MoO2Cl2's Mo bonded to 2 O and 2 Cl; its own record has a doubt; its sort is unchecked against measurements. Its energy was slow to settle, probably as electrons drifted into a level that the hole pulls down, so every functional's value may include some or all of that transfer.", "HSE06": -0.06, "PBEsol": -0.65}]}, {"quantity": "Cl 2p3/2 binding energy from the clean face's vacuum level, in eV", "methods_and_checks": ["Plane-wave PAW DFT in VASP 6.6.1, as the difference of total energies with and without a core hole, corrected on a surface for the hole's periodic images. Each functional takes the same structure, which r²SCAN+rVV10 in our DFT code relaxed, mostly from a learned potential's proposal. Each element's binding energies are tied to one measured line, so the functionals' agreement on their size shows little, and it's their changes between members that test them. The runs have a frozen core, and on our test molecules r²SCAN's 2p shifts of Al, Si, P and S were on average 6 to 7% larger than all-electron PySCF's, by up to 0.6 eV, and some metals' were off by as large a share or more. A small shift whose initial- and final-state parts nearly cancel can be off by a larger one. A member with unlike atoms of an element gives the sort that its note names. Unless the quantity names an element, that atom can be of another element from one member to the next, as the one that binds comes first. Outside metals each face has its own zero, its vacuum level, so a change of binding energy between faces includes that of their potentials, and spectra wouldn't show it as it stands. Members can differ in their site and coverage, and their own records have the known errors."], "members": [{"member": "bare wurtzite ZnO(10-10)", "note": "2p3/2 of Cl in MoO2Cl2, bonded to Mo, and to Zn of the surface; its own record has a doubt; its sort is unchecked against measurements", "r²SCAN": 204.02, "HSE06": 204.09, "PBEsol": 204.01}, {"member": "fluorinated wurtzite ZnO(10-10), with 11.9 F per nm²", "note": "2p3/2 of Cl in MoO2Cl2, bonded to Mo, and to 2 Zn of the surface; its own record has a doubt; its sort is unchecked against measurements", "r²SCAN": 205.15, "HSE06": 205.3, "PBEsol": 205.05}], "agreement": {"margin": 0.1, "all methods": {"on_each_member's_sign": {"agree": 2, "disagree": 0}, "on_each_pair's_order": {"agree": 1, "disagree": 0}}, "HSE06 against r²SCAN": {"on_each_member's_sign": {"agree": 2, "disagree": 0}, "on_each_pair's_order": {"agree": 1, "disagree": 0}, "mean_difference": 0.11, "mean_absolute_difference_as_percent_of_the_mean_size": 0.1, "mean_absolute_difference_in_changes_between_members_as_percent_of_their_mean_size": 7.1}, "PBEsol against r²SCAN": {"on_each_member's_sign": {"agree": 2, "disagree": 0}, "on_each_pair's_order": {"agree": 1, "disagree": 0}, "mean_difference": -0.055, "mean_absolute_difference_as_percent_of_the_mean_size": 0.0, "mean_absolute_difference_in_changes_between_members_as_percent_of_their_mean_size": 8.0}}}, {"quantity": "shift from free MoO2Cl2's Cl bonded to Mo, in eV", "methods_and_checks": ["Plane-wave PAW DFT in VASP 6.6.1, as the difference of total energies with and without a core hole, corrected on a surface for the hole's periodic images. Each functional takes the same structure, which r²SCAN+rVV10 in our DFT code relaxed, mostly from a learned potential's proposal. Each element's binding energies are tied to one measured line, so the functionals' agreement on their size shows little, and it's their changes between members that test them. The runs have a frozen core, and on our test molecules r²SCAN's 2p shifts of Al, Si, P and S were on average 6 to 7% larger than all-electron PySCF's, by up to 0.6 eV, and some metals' were off by as large a share or more. A small shift whose initial- and final-state parts nearly cancel can be off by a larger one. A member with unlike atoms of an element gives the sort that its note names. Unless the quantity names an element, that atom can be of another element from one member to the next, as the one that binds comes first. Outside metals each face has its own zero, its vacuum level, so a change of binding energy between faces includes that of their potentials, and spectra wouldn't show it as it stands. Members can differ in their site and coverage, and their own records have the known errors."], "members": [{"member": "bare wurtzite ZnO(10-10)", "note": "2p3/2 of Cl in MoO2Cl2, bonded to Mo, and to Zn of the surface; counted from free MoO2Cl2's Cl bonded to Mo; its own record has a doubt; its sort is unchecked against measurements", "r²SCAN": -2.53, "HSE06": -2.5, "PBEsol": -2.56}, {"member": "fluorinated wurtzite ZnO(10-10), with 11.9 F per nm²", "note": "2p3/2 of Cl in MoO2Cl2, bonded to Mo, and to 2 Zn of the surface; counted from free MoO2Cl2's Cl bonded to Mo; its own record has a doubt; its sort is unchecked against measurements", "r²SCAN": -1.39, "HSE06": -1.29, "PBEsol": -1.52}], "agreement": {"margin": 0.1, "all methods": {"on_each_member's_sign": {"agree": 2, "disagree": 0}, "on_each_pair's_order": {"agree": 1, "disagree": 0}}, "HSE06 against r²SCAN": {"on_each_member's_sign": {"agree": 2, "disagree": 0}, "on_each_pair's_order": {"agree": 1, "disagree": 0}, "mean_difference": 0.065, "mean_absolute_difference_as_percent_of_the_mean_size": 3.3, "mean_absolute_difference_in_changes_between_members_as_percent_of_their_mean_size": 6.1}, "PBEsol against r²SCAN": {"on_each_member's_sign": {"agree": 2, "disagree": 0}, "on_each_pair's_order": {"agree": 1, "disagree": 0}, "mean_difference": -0.08, "mean_absolute_difference_as_percent_of_the_mean_size": 4.1, "mean_absolute_difference_in_changes_between_members_as_percent_of_their_mean_size": 8.8}}}, {"quantity": "O 1s binding energy from the clean face's vacuum level, in eV", "methods_and_checks": ["Plane-wave PAW DFT in VASP 6.6.1, as the difference of total energies with and without a core hole, corrected on a surface for the hole's periodic images. Each functional takes the same structure, which r²SCAN+rVV10 in our DFT code relaxed, mostly from a learned potential's proposal. Each element's binding energies are tied to one measured line, so the functionals' agreement on their size shows little, and it's their changes between members that test them. The runs have a frozen core, and on our test molecules r²SCAN's 2p shifts of Al, Si, P and S were on average 6 to 7% larger than all-electron PySCF's, by up to 0.6 eV, and some metals' were off by as large a share or more. A small shift whose initial- and final-state parts nearly cancel can be off by a larger one. A member with unlike atoms of an element gives the sort that its note names. Unless the quantity names an element, that atom can be of another element from one member to the next, as the one that binds comes first. Outside metals each face has its own zero, its vacuum level, so a change of binding energy between faces includes that of their potentials, and spectra wouldn't show it as it stands. Members can differ in their site and coverage, and their own records have the known errors."], "members": [{"member": "bare wurtzite ZnO(10-10)", "note": "1s of O in MoO2Cl2, bonded to Mo, and to Zn of the surface; its own record has a doubt; its sort is unchecked against measurements. Its energy was slow to settle, probably as electrons drifted into a level that the hole pulls down, so every functional's value may include some or all of that transfer.", "HSE06": 536.48, "PBEsol": 536.41}, {"member": "fluorinated wurtzite ZnO(10-10), with 11.9 F per nm²", "note": "1s of O in MoO2Cl2, bonded to Mo, and to Zn of the surface; its own record has a doubt; its sort is unchecked against measurements", "r²SCAN": 537.56, "HSE06": 537.77, "PBEsol": 537.47}]}, {"quantity": "shift from free MoO2Cl2's O bonded to Mo, in eV", "methods_and_checks": ["Plane-wave PAW DFT in VASP 6.6.1, as the difference of total energies with and without a core hole, corrected on a surface for the hole's periodic images. Each functional takes the same structure, which r²SCAN+rVV10 in our DFT code relaxed, mostly from a learned potential's proposal. Each element's binding energies are tied to one measured line, so the functionals' agreement on their size shows little, and it's their changes between members that test them. The runs have a frozen core, and on our test molecules r²SCAN's 2p shifts of Al, Si, P and S were on average 6 to 7% larger than all-electron PySCF's, by up to 0.6 eV, and some metals' were off by as large a share or more. A small shift whose initial- and final-state parts nearly cancel can be off by a larger one. A member with unlike atoms of an element gives the sort that its note names. Unless the quantity names an element, that atom can be of another element from one member to the next, as the one that binds comes first. Outside metals each face has its own zero, its vacuum level, so a change of binding energy between faces includes that of their potentials, and spectra wouldn't show it as it stands. Members can differ in their site and coverage, and their own records have the known errors."], "members": [{"member": "bare wurtzite ZnO(10-10)", "note": "1s of O in MoO2Cl2, bonded to Mo, and to Zn of the surface; counted from free MoO2Cl2's O bonded to Mo; its own record has a doubt; its sort is unchecked against measurements. Its energy was slow to settle, probably as electrons drifted into a level that the hole pulls down, so every functional's value may include some or all of that transfer.", "r²SCAN": -2.01, "HSE06": -1.96, "PBEsol": -2.05}, {"member": "fluorinated wurtzite ZnO(10-10), with 11.9 F per nm²", "note": "1s of O in MoO2Cl2, bonded to Mo, and to Zn of the surface; counted from free MoO2Cl2's O bonded to Mo; its own record has a doubt; its sort is unchecked against measurements", "r²SCAN": -0.84, "HSE06": -0.68, "PBEsol": -1.0}], "agreement": {"margin": 0.1, "all methods": {"on_each_member's_sign": {"agree": 2, "disagree": 0}, "on_each_pair's_order": {"agree": 1, "disagree": 0}}, "HSE06 against r²SCAN": {"on_each_member's_sign": {"agree": 2, "disagree": 0}, "on_each_pair's_order": {"agree": 1, "disagree": 0}, "mean_difference": 0.105, "mean_absolute_difference_as_percent_of_the_mean_size": 7.4, "mean_absolute_difference_in_changes_between_members_as_percent_of_their_mean_size": 9.4}, "PBEsol against r²SCAN": {"on_each_member's_sign": {"agree": 2, "disagree": 0}, "on_each_pair's_order": {"agree": 1, "disagree": 0}, "mean_difference": -0.1, "mean_absolute_difference_as_percent_of_the_mean_size": 7.0, "mean_absolute_difference_in_changes_between_members_as_percent_of_their_mean_size": 10.3}}}, {"quantity": "shift from the substrate's own line, of a surface atom that the species has changed, in eV", "methods_and_checks": ["Plane-wave PAW DFT in VASP 6.6.1, as the difference of total energies with and without a core hole, corrected on a surface for the hole's periodic images. Each functional takes the same structure, which r²SCAN+rVV10 in our DFT code relaxed, mostly from a learned potential's proposal. Each element's binding energies are tied to one measured line, so the functionals' agreement on their size shows little, and it's their changes between members that test them. The runs have a frozen core, and on our test molecules r²SCAN's 2p shifts of Al, Si, P and S were on average 6 to 7% larger than all-electron PySCF's, by up to 0.6 eV, and some metals' were off by as large a share or more. A small shift whose initial- and final-state parts nearly cancel can be off by a larger one. A member with unlike atoms of an element gives the sort that its note names. Unless the quantity names an element, that atom can be of another element from one member to the next, as the one that binds comes first. Outside metals each face has its own zero, its vacuum level, so a change of binding energy between faces includes that of their potentials, and spectra wouldn't show it as it stands. Members can differ in their site and coverage, and their own records have the known errors."], "members": [{"member": "bare wurtzite ZnO(10-10)", "note": "2p3/2 of surface Zn bonded to 3 O, and to O of the species; its own record has a doubt; its sort is unchecked against measurements", "r²SCAN": 0.21, "HSE06": 0.22, "PBEsol": 0.22}, {"member": "fluorinated wurtzite ZnO(10-10), with 11.9 F per nm²", "note": "2p3/2 of surface Zn bonded to 3 F and O, and to Cl of the species; its own record has a doubt; its sort is unchecked against measurements", "r²SCAN": 0.37, "HSE06": 0.37, "PBEsol": 0.28}], "agreement": {"margin": 0.1, "all methods": {"on_each_member's_sign": {"agree": 2, "disagree": 0}, "on_each_pair's_order": {"agree": 0, "disagree": 0, "too_close_to_tell": 1}}, "HSE06 against r²SCAN": {"on_each_member's_sign": {"agree": 2, "disagree": 0}, "on_each_pair's_order": {"agree": 1, "disagree": 0}, "mean_difference": 0.005, "mean_absolute_difference_as_percent_of_the_mean_size": 1.7, "mean_absolute_difference_in_changes_between_members_as_percent_of_their_mean_size": 6.3}, "PBEsol against r²SCAN": {"on_each_member's_sign": {"agree": 2, "disagree": 0}, "on_each_pair's_order": {"agree": 0, "disagree": 0, "too_close_to_tell": 1}, "mean_difference": -0.04, "mean_absolute_difference_as_percent_of_the_mean_size": 17.2, "mean_absolute_difference_in_changes_between_members_as_percent_of_their_mean_size": 62.5}}}]}